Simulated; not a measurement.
{"formula": "Ti4CrPd3", "space_group": "P4/mmm", "property": "optical response and colour of a metal", "method": {"name": "r²SCAN", "program": "dft", "known_error": "In our tests on 21 metals, its reflectance near 633 nm missed the measured one by 4 percentage points in the median, but by 19 to 28 in copper, TiN and AuAl₂, and in an earlier test by 38 in VN."}, "notes": ["The spectrum is that of independent particles, without local fields or spin–orbit coupling. The free electrons' damping isn't calculated, but taken as 0.1 eV. The transitions between bands are smeared by 0.1 eV, and their lifetimes, which would smooth peaks and dips, are left out.", "A reflectance is a flat surface's at normal incidence, and the colour is that of its mirror reflection in daylight. They and ε are means over polarisations. The film is free-standing and has that mean ε, and the sunlight is AM1.5G. The sphere is far smaller than the wavelength, and a value for a range is a mean over photon energy. The dip is the lowest clear local minimum from 390 to 750 nm, and its place is only rough.", "These are the figures of the magnetic order that is given, and can change much with that order. The plasma energy and colour can be far off if the moments are false.", "The lowest plasmon is taken as the first energy at which ε₁ rises through zero with an ε₂ under 2, or under 5 if that zero is sharp. The strongest peak of energy loss can lie far higher. Over 8 eV ε₁ often grazes zero, so the plasmon can be many eV wide, and another zero could have counted. Its energy hasn't been tested against measurement.", "The remaining notes are on the crystal's structure and ground state.", "r²SCAN puts the magnetic metals Cr, Fe and Co too low in energy beside many of their compounds, so one that has been made can seem unstable, most of all where that element is among its competing phases.", "r²SCAN can give a metal moments that are too large, or that the real one lacks, and can choose the wrong order."], "caution": "The crystal's structure or ground state is in some doubt; see the notes after the results.", "values": {"unscreened_plasma_energy_of_free_electrons_eV": 3.38, "least_unscreened_plasma_energy_over_polarisations_eV": 2.87, "polarisation_of_plasmon_and_onset": "across c", "lowest_plasmon_eV": 11.03, "interband_onset_eV": null, "reflectance_percent": {"450 nm": 47, "550 nm": 49, "633 nm": 55, "650 nm": 56}, "permittivity_at_633_nm": {"ε1": -3.1, "ε2": 18}, "dip_in_reflectance": {"wavelength_nm": 480, "reflectance_percent": 47}, "interband_ε2": {"0.5 eV": 105, "0.75 eV": 70, "1 eV": 39, "1.25 eV": 31, "1.5 eV": 24, "2 eV": 18, "3 eV": 16, "5 eV": 10}, "plasmonic_quality_−ε1/ε2_at_633_nm": 0.17, "colour_CIELAB": {"L*": 76, "a*": 3, "b*": 3, "C*": 4}, "sunlight_absorbed_by_an_opaque_piece_percent": 40, "daylight_through_a_10_nm_film_percent": 28, "width_of_hyperbolic_range_eV": 0.0, "absorption_of_a_small_sphere_in_water_um2_per_um3": {"400 to 700 nm": 15, "700 to 1350 nm": 5.2}, "mean_interband_ε2_from_800_to_2500_nm": 50}, "structure": {"cell": {"a": 2.942, "c": 14.122}, "sites": [["Ti", "2g", 0, 0, 0.111], ["Ti", "2g", 0, 0, 0.3696], ["Cr", "1c", 0.5, 0.5, 0], ["Pd", "1d", 0.5, 0.5, 0.5], ["Pd", "2h", 0.5, 0.5, 0.2363]], "relaxed_in": "r²SCAN", "starting_structure": "a calculated one from the Alexandria database"}, "ground_state": {"method": "r²SCAN", "program": "dft", "energy_above_hull_meV_per_atom": 41, "magnetic_order": "ferromagnetic", "kind_of_order_is_decided_in_this_method": false}, "notes_on_the_results": {"notes": ["The free electrons' plasma energy is 3.38 eV (3.6 across c and 2.9 along c). The plasmon is given for light polarised across c, where the crystal conducts best. That polarisation's ε₁ first rises through zero at 2.57 eV, but with an ε₂ of 15 that is too damped to count as a plasmon. The lowest zero that is sharp, or has little loss, is the plasmon at 11.03 eV.", "For light polarised across c, the ε₂ of the transitions between bands is already over 1 at 0.3 eV, the lowest energy that is looked at, so no onset is given. A clear window, in which it stays under 1 just above the plasmon, is looked for only where the plasmon lies under 5 eV.", "At 633 nm, by axis, ε is −4.4 + 21i across c and −0.47 + 12i along c. Depending on the polarisation, it reflects 59% across c and 46% along c, a contrast of 13 points.", "The absorption of a small sphere of it in water has no strong, clear peak between 0.5 and 5 eV, but rises to 51 μm² per μm³ by 5 eV. The sphere's plasmon needs ε₁ near −3.5 and a small ε₂.", "From 3.66 eV to 4.50 eV, ε₁ is negative for one polarisation and positive for another, and that is the widest of several such stretches. But to count as hyperbolic it has to be larger in size than ε₂ in both, and no such range is 0.05 eV wide. Within that stretch it comes nearest at 4.24 eV, where ε is −3.9 + 14i across c and 1.5 + 14i along c.", "The remaining notes are on the crystal's structure and ground state.", "The magnetic order is undecided, since the lowest states are too close to rank with confidence."]}, "run_times": {"this_property": ["r²SCAN single point with independent-particle optics (8 atoms, 784 k-points, 140 bands, k·p interpolation between the k-points, spin-polarised): 4.7 min on 4 vCPUs (AMD EPYC)."]}}